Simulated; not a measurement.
{"formula": "ZnIrCl6", "space_group": "C2", "property": "magnetic ordering temperature, exchange couplings and magnons", "method": {"name": "r²SCAN linear response, with a classical Monte Carlo", "program": "The DFT code and UppASD 6.0.2"}, "notes": ["These values belong to the calculated collinear order, which may well not be the real one, and another order would have others.", "The spins are turned slightly, with all the electrons free to relax, and the energy is mapped on E = −Σ J e·e over pairs of unit vectors, so a positive J favours parallel spins.", "The Curie–Weiss temperature is much rougher than an ordering temperature, and can have the wrong sign where couplings compete.", "A coupling's neighbours are the number of such pairs that an atom of its first site has, on average.", "The values leave out spin–orbit coupling.", "The remaining notes are on the crystal's structure and ground state.", "Without a U, r²SCAN+rVV10 can turn an insulating oxide or halide with moments into a metal.", "The magnetic orders were compared without spin–orbit coupling, which is strong on Ir, and can change which is lowest.", "r²SCAN+rVV10 can give a metal moments that are too large, or that the real one lacks, and can choose the wrong order."], "caution": "Some of these results are doubtful; see the notes after them.", "values": {"curie_temperature_K": 140, "mean_field_temperature_K": 198, "curie_weiss_temperature_K": 198, "model_keeps_the_order": true, "magnon_bandwidth_meV": 170, "spin_wave_stiffness_meV_Å2": 444, "exchange_stiffness_pJ_per_m": 0.99, "mean_spins_with_what_they_induce_μB": {"Ir": 1.0}, "chief_couplings": [{"pair": "Ir–Ir", "distance_Å": 5.98, "neighbours": 2, "J_meV": 5.05}, {"pair": "Ir–Ir", "distance_Å": 6.07, "neighbours": 6, "J_meV": 6.91}, {"pair": "Ir–Ir", "distance_Å": 6.93, "neighbours": 2, "J_meV": 2.7}, {"pair": "Ir–Ir", "distance_Å": 9.85, "neighbours": 2, "J_meV": -0.56}, {"pair": "Ir–Ir", "distance_Å": 10.51, "neighbours": 4, "J_meV": -0.36}, {"pair": "Ir–Ir", "distance_Å": 10.51, "neighbours": 2, "J_meV": -0.27}, {"pair": "Ir–Ir", "distance_Å": 11.57, "neighbours": 2, "J_meV": -0.76}]}, "structure": {"cell": {"a": 6.066, "b": 10.506, "c": 5.975, "beta": 109.77}, "sites": [["Zn", "2a", 0, 0, 0], ["Ir", "2a", 0, 0.3322, 0], ["Cl", "4c", 0.2278, 0.1732, 0.2391], ["Cl", "4c", 0.2365, 0.3363, 0.766], ["Cl", "4c", 0.2414, 0.4871, 0.2375]], "relaxed_in": "r²SCAN+rVV10", "starting_structure": "a calculated one from the Open Quantum Materials Database"}, "ground_state": {"method": "r²SCAN+rVV10", "program": "dft", "energy_above_hull_meV_per_atom": 0, "magnetic_order": "ferromagnetic"}, "notes_on_the_results": {"notes": ["An oxide or a halide without a gap is often a false metal, whose couplings can be far from the real crystal's.", "In this calculation it is a metal.", "All of one atom's couplings add up to: Ir +51.3 meV. The model fades them out between 12 and 24 Å, and each sum is of the faded ones, though the chief couplings are given whole.", "In the model this order is stable against every small turn, so no spiral, canting or other order lies lower.", "Moments this small change their size as they turn, which the model leaves out, so the temperatures may be wrong by a factor of two or more.", "The magnons are from linear spin-wave theory without anisotropy. Their stiffness is the geometric mean of three principal values that run from 260 to 610 meV Å². The higher magnons would be broadened by the electrons' spin flips. The model holds these small moments at a fixed size, so its magnons may be far off.", "The response is on a k-mesh of 576 points, with a smearing of 0.1 eV.", "A metal's distant couplings converge slowly. In our test on 142 metals of up to 16 atoms, by the force theorem, a k-mesh 1.5 times as fine, with the couplings faded out by 36 Å, changed the mean-field temperature by a median 1%. It changed those stiffnesses and magnon speeds that we would give as values by a median 3%, and one in ten by over 14%, and it reversed the order's stability against small turns in 9 of the metals.", "The remaining notes are on the crystal's structure and ground state.", "The gap with spin–orbit coupling isn't given, since it didn't pass our checks."]}, "run_times": {"this_property": ["r²SCAN single point (8 atoms, 100 k-points, spin-polarised, light settings): 32 s on 4 vCPUs (Intel Xeon).", "r²SCAN single point with exchange couplings (8 atoms, 576 k-points, spin-polarised): 28 min on 8 vCPUs (Intel Xeon).", "UppASD, classical Heisenberg Monte Carlo temperature scan with the model's ground state and spin waves (1 spin and 166 couplings per cell, supercells of some thousands of spins): 2.7 min on 2 vCPUs (Intel Xeon).", "Together these used 3.9 vCPU-hours."]}}